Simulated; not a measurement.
{"formula": "Ba2NdNbO6", "space_group": "Fm-3m", "property": "lattice thermal conductivity", "of": {"temperature_K": 300}, "method": {"name": "harmonic phonons by finite displacements in r²SCAN", "program": "Our DFT code for the forces and phonopy 4.13 for the interpolation, with our own scripts for the force constants and sums", "known_error": "In our tests of r²SCAN, 11 of 136 crystals with a measured structure had an imaginary mode, and in 7 crystals whose lowest mode was at 20i to 73i cm⁻¹, VASP's lay within 9 cm⁻¹ of it."}, "notes": ["Our tests of these vibrations against measurement had no crystal with a partly filled 4f shell in the core.", "The remaining notes are on the crystal's structure and ground state.", "A real form can lie above another if it is made at high pressure or temperature. DFT can also misrank two forms, as r²SCAN puts rutile above anatase, and hcp Co above bcc.", "Nd is calculated as trivalent, with its 4f electrons held in the core, so their moment and levels are left out. Its PAW file is pslibrary's, regenerated with an added f projector that was set by agreement with VASP.", "The gap in r²SCAN is usually too narrow, but the 4f levels that are left out, above all Pr's and Tb's, can really lie inside a wide gap, and make the real one narrower still."], "caution": "Some of these results are doubtful; see the notes after them.", "values": {"conductivity_W_per_m_K": null}, "structure": {"cell": {"a": 8.631}, "sites": [["Ba", "8c", 0.25, 0.25, 0.25], ["Nd", "4a", 0, 0, 0], ["Nb", "4b", 0.5, 0.5, 0.5], ["O", "24e", 0.2691, 0, 0]], "relaxed_in": "r²SCAN", "starting_structure": "a calculated one from the Materials Project"}, "ground_state": {"method": "r²SCAN", "program": "our DFT code", "energy_above_hull_meV_per_atom": 17, "magnetic_order_without_4f_moments": "none"}, "notes_on_the_results": {"notes": ["No conductivity was calculated, since the Boltzmann equation needs every phonon to be real.", "There are imaginary modes at 8 of the 8 wavevectors that were calculated. The lowest calculated mode is 131i cm⁻¹ at Γ. It has 100% of its kinetic energy on O. O moves furthest. So the crystal would distort at 0 K, unless zero-point motion prevents it. Heat can make such a structure stable, which harmonic phonons can't show.", "The remaining notes are on the crystal's structure and ground state.", "The crystal lies 17 meV per atom above another structure of this formula, a measured one (COD 1528499) in space group C2/m."]}, "run_times": {"this_property": ["Our DFT code, r²SCAN single point, 13 runs: from 7 s (10 atoms, 4×4×4 k-mesh) to 37 s (20 atoms, 32 k-points) on 4 vCPUs, summing to 4.8 min.", "Our DFT code, r²SCAN single point, 25 runs (40 atoms, 16 k-points): 10 to 29 s each on 16 vCPUs (AMD EPYC), summing to 8.0 min.", "Our DFT code, r²SCAN DFPT permittivity and Born charges with their ground state (10 atoms, 4×4×4 k-mesh, 4×4×4 k-mesh for the field's response in a reduced basis, 8×8×8 k-mesh for the sum of the electric susceptibility): 96 s on 4 vCPUs (Intel Xeon).", "phonopy, phonon spectrum and thermal properties from given force constants (10 atoms): 3 s on 4 vCPUs (AMD EPYC).", "phonopy, phonon density of states from given force constants (10 atoms): 4 s on 4 vCPUs (AMD EPYC).", "Together these used 2.6 vCPU-hours."]}}